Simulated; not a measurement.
{"formula": "Bi3FeCr2O12", "space_group": "C2/c", "property": "refractive index and optical absorption", "method": {"name": "r²SCAN+U by independent particles, moved to HSE06's gap, without excitons, local fields, phonons or spin–orbit coupling", "program": "dft", "known_error": "We have no test on magnets, and in our tests on 54 other crystals with direct gaps over 1.2 eV, it missed the refractive index measured below the gap by 3% on average."}, "notes": ["In a magnet one shift for all transitions is crude, and those within an ion's own shell, which colour many such crystals, are missing. Its magnetic order, with its orbitals, has less symmetry than the given structure, and so adds to any difference between polarisations. Domains, or warmth, would average that part out. If p, d or f levels of Bi form a band edge, spin–orbit coupling mixes them, which can brighten a weak or forbidden transition, though not one that parity forbids, and can shrink the spread between polarisations.", "The onsets share the error of HSE06's gap. In our tests on 44 magnetic insulators of 3d metals, HSE06 missed the measured gap, mostly an edge of absorption, by 0.7 eV on average, and was usually too wide.", "The remaining notes are on the crystal's structure and ground state.", "In our tests on oxides, the gap in r²SCAN with a U missed measured ones by 0.5 eV on average, and was about as often too wide as too narrow.", "r²SCAN+U can choose the wrong magnetic order, or give one to a crystal that really has none."], "values": {"refractive_index_at_long_wavelengths": 2.43, "electronic_permittivity": 5.92, "refractive_index_at_589_nm": 2.63, "refractive_index_at_589_nm_by_polarisation": {"along b": 2.51, "at 34° from a": 2.67, "at 50° from c": 2.7}, "birefringence_at_long_wavelengths": 0.12, "birefringence_at_589_nm": 0.189, "abbe_number": 7.4, "onset_of_direct_absorption_at_1_per_μm_eV": 2.84, "onset_above_band_gap_eV": 0.01, "onset_of_direct_absorption_at_10_per_μm_eV": 2.92, "direct_absorption_at_589_nm_per_μm": 0, "efficiency_of_an_ideal_solar_cell_0.5_μm_thick_by_direct_absorption_percent": 6.4}, "structure": {"cell": {"a": 16.467, "b": 11.802, "c": 5.148, "beta": 105.66}, "sites": [["Bi", "4e", 0, 0.1621, 0.25], ["Bi", "8f", 0.1574, 0.3853, 0.4141], ["Fe", "4e", 0, 0.6067, 0.25], ["Cr", "8f", 0.1655, 0.1304, 0.9269], ["O", "8f", 0.0482, 0.3025, 0.5224], ["O", "8f", 0.0897, 0.0559, 0.7386], ["O", "8f", 0.0896, 0.4622, 0.0242], ["O", "8f", 0.1215, 0.2119, 0.1279], ["O", "8f", 0.208, 0.2058, 0.7337], ["O", "8f", 0.2404, 0.0513, 0.1173]], "relaxed_in": "r²SCAN+U (U = 2.5 eV on Fe and 1 eV on Cr)", "starting_structure": "a guess, made by putting other elements into another crystal's structure, and relaxing or resizing it with learned potentials"}, "ground_state": {"method": "r²SCAN+U", "program": "dft", "energy_above_hull_meV_per_atom": 0, "magnetic_order": "antiferromagnetic"}, "notes_on_the_results": {"notes": ["Every transition is moved up by 0.82 eV, which makes the least direct gap 2.84 eV, as in HSE06. That is also its band gap, to within 0.02 eV. The calculated cell, of 72 atoms, is nearly 6 copies of a smaller one, whose bands it folds together, so the least direct gap here may be an indirect gap of that smaller cell.", "The transition across r²SCAN+U's least direct gap is weak: its Kane energy 2|p|²/m is 0.28 eV, as a mean over polarisations. The first transition at that point whose mean Kane energy is 1 eV or more lies 1.48 eV higher. But absorption is strong just above that gap, so the transition across the least direct gap doesn't describe the edge.", "Some polarisation reaches 1 per μm at 2.84 eV, and at 3.03 eV all of them do, a spread of 0.19 eV. The first polarisation lies at 5° from c and the last along b, 88° apart.", "Up to 10 eV, the mean ε₂, smoothed by 0.1 eV, has peaks of 5.2 at 4.5 eV and 7.3 at 7.2 eV.", "Sunlight (AM1.5G) offers 2.9 mA/cm² above the band gap of 2.83 eV, of which a film 500 nm thick on a mirror, with no reflection at its front, absorbs 2.8. With only the radiative loss of a perfect absorber with that gap, a film's efficiency would be 6.4%."]}, "run_times": {"this_property": ["HSE06 single point with band energies (72 atoms, 8 k-points, bands at 3 k-points, spin-polarised): 2.7 min on 32 vCPUs (AMD EPYC).", "r²SCAN+U single point with independent-particle optics (72 atoms, 48 k-points, 590 bands, k·p interpolation between the k-points, spin-polarised): 8.9 min on 16 vCPUs (AMD EPYC).", "r²SCAN+U single point with independent-particle optics (72 atoms, 48 k-points, 1 k-point for the optics, 160 empty bands, spin-polarised): 6.9 min on 16 vCPUs (AMD EPYC).", "Together these used 5.7 vCPU-hours."]}}